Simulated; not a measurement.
{"formula": "PrBS3", "space_group": "Pna2_1", "property": "refractive index and optical absorption", "method": {"name": "r²SCAN by independent particles, moved to HSE06's gap, without excitons, local fields, phonons or spin–orbit coupling", "program": "our DFT code"}, "notes": ["Local fields, which are strong in a molecule or a molecular ion, would lower the index most along its bonds, and can halve the birefringence. The 4f electrons of Pr are held in the core, so every transition from or to them is missing, and the real crystal can absorb light below these onsets.", "The onsets share the error of HSE06's gap. In our tests on six semiconductors with 4f electrons in the core, HSE06's gap was narrower than the measured one, mostly an edge of absorption, by 0.35 eV on average and by up to 0.6.", "Coordinates of k are in the reciprocal axes of the conventional cell.", "The remaining notes are on the crystal's structure and ground state.", "Pr is calculated as trivalent, with its 4f electrons held in the core, so their moment and levels are left out. Its PAW file is pslibrary's, regenerated with an added f projector that was set by agreement with VASP.", "The gap in r²SCAN is usually too narrow, but the 4f levels that are left out, above all Pr's and Tb's, can really lie inside a wide gap, and make the real one narrower still."], "structure": {"cell": {"a": 7.676, "b": 6.034, "c": 8.99}, "sites": [["Pr", "4a", 0.1144, 0.0713, 0], ["B", "4a", 0.146, 0.5963, 0.1715], ["S", "4a", -0.0017, 0.4039, 0.5133], ["S", "4a", 0.1725, 0.8348, 0.2937], ["S", "4a", 0.2041, 0.8665, 0.7022]], "relaxed_in": "r²SCAN", "starting_structure": "a measured one from the Crystallography Open Database"}, "values": {"refractive_index_at_long_wavelengths": 2.45, "electronic_permittivity": 5.99, "refractive_index_at_589_nm": 2.58, "refractive_index_at_589_nm_by_polarisation": {"along a": 2.5, "along b": 2.63, "along c": 2.61}, "birefringence_at_long_wavelengths": 0.11, "birefringence_at_589_nm": 0.129, "abbe_number": 14, "onset_of_direct_absorption_at_1_per_μm_eV": 3.41, "onset_above_band_gap_eV": 0.05, "onset_of_direct_absorption_at_10_per_μm_eV": 3.71, "direct_absorption_at_589_nm_per_μm": 0, "efficiency_of_an_ideal_solar_cell_0.5_μm_thick_by_direct_absorption_percent": 1.6}, "ground_state": {"method": "r²SCAN", "program": "our DFT code", "energy_above_hull_meV_per_atom": 0, "magnetic_order_without_4f_moments": "none"}, "notes_on_the_results": {"notes": ["Every transition is moved up by 0.62 eV, which makes the least direct gap 3.41 eV, as in HSE06. The band gap in HSE06 is 3.36 eV, and without phonons nothing is absorbed between the two.", "The transition across r²SCAN's least direct gap, at the zone-boundary point k = (0, 0.5, 0.5), is weak: its Kane energy 2|p|²/m is 0.57 eV, as a mean over polarisations (0.59 along a, 0.36 along b and 0.77 along c). Several states lie at each end, and the Kane energy is summed over those at one end. The first transition at that point whose mean Kane energy is 1 eV or more lies 0.62 eV higher.", "The polarisations' onsets lie close together: their spread, from where one reaches 1 per μm to where all do, is 0.01 eV.", "Up to 10 eV, the mean ε₂, smoothed, has peaks of 9.8 at 5.4 eV and 6.1 at 9.2 eV."], "on_the_method": {"known_error": "We have no test with 4f electrons held in the core, and in our tests on 54 other crystals with direct gaps over 1.2 eV, it missed the refractive index measured below the gap by 3% on average."}}, "run_times": {"this_property": ["Our DFT code, HSE06 single point with band energies (20 atoms, 36 k-points, bands at 9 k-points): 5.2 min on 16 vCPUs (AMD EPYC).", "Our DFT code, r²SCAN single point with independent-particle optics, 2 runs (20 atoms, 54 k-points): 36 s (1 k-point for the optics, 57 empty bands) and 14 min (100 empty bands) on 4 vCPUs (AMD EPYC).", "Together these used 2.4 vCPU-hours."]}}